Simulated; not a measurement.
{"property": "hyperfine couplings of a paramagnetic defect, as ESR and ENDOR would see them", "host": "Hf₀.₅Zr₀.₅O₂ in hafnia's polar orthorhombic form, with Hf and Zr in alternate (001) planes", "formula": "HfZrO4", "defect": "Al on a site of Hf next to Ta on a site of Hf", "symbol": "Al_Hf–Ta_Hf", "charge": 1, "spin_S": "1/2", "method": "Every coupling is calculated by DFT, and not measured, in the plane-wave PAW program VASP 6.6.1 (a patched build), with the tensors as in Szász, Hornos, Marsman and Gali (Phys. Rev. B 88, 075202). Each is under its method's name: the screened hybrid HSE06; DD-PBE0, an unscreened hybrid with a share of 1/ε∞ = 0.205 of exact exchange (with ε∞ from r²SCAN in our DFT code); the meta-GGA r²SCAN; or the GGA PBEsol. With less exact exchange a trapped carrier tends to spread further. The cell has 144 sites, on r²SCAN's lattice from our DFT code, with the Γ point alone, a cutoff of 400 eV and the PAW files Al_GW, Hf_sv, O, Ta_sv_GW and Zr_sv_GW. The starting structure and the spin came from an earlier search over sites, shapes and spins, in r²SCAN and HSE06 in our DFT code. HSE06 relaxed it at that spin, aiming at forces under 0.05 eV/Å. Each method was then made self-consistent at that one structure and spin, from HSE06's orbitals. The contact term includes VASP's perturbative term for the core's polarisation at O, which VASP finds with a GGA's potential in every method. It leaves out the frozen core's polarisation at Al, Hf, Ta and Zr. No quadrupole coupling is given for Ta and Hf, as the field gradient there depends too much on the PAW file or on spin–orbit coupling. The calculation is scalar-relativistic, with no spin–orbit coupling, and so has no g shift and no orbital term. It has no vibrations either. Nuclear spins, moments and abundances are from EasySpin's table, after Stone (IAEA INDC(NDS)-0658 and 0650).", "lab_check": "For nuclei other than transition-metal guests' own, the method passed its check against 73 measured couplings of 45 centres: HSE06's median error in a coupling's size was 7%, with 65 within 30%. DD-PBE0's was 7%, r²SCAN's 10% and PBEsol's 19%. HSE06's median error in 16 measured quadrupole couplings' sizes was 8%, and 58 of 71 centres had the point group of their source's model. Signs weren't checked, and many of the measured values were read from abstracts or from others' tables. Another 8 measured centres have no finished calculation.", "known_error": "In tests in HSE06 on a few centres, the largest coupling of the atom with the most spin changed by up to 7% in a cell twice as large (5 centres, in SiC, AlN, Si₃N₄ and HfO₂), by up to 3% with a higher cutoff and finer grids (9 centres), and by under 1% when relaxed further (10). In the first two of those tests, weaker couplings changed by up to 11% and 6%. All of those were at the Γ point. For five more centres in smaller cells of InGaZnO₄, In₂O₃ and ZnO, three of them at a mean-value point, the higher cutoff and finer grids changed none by over 4%. In narrower gaps the spin reaches further, and the errors are larger: for Se⁺ in Si, in PBEsol, 512 sites on a mesh changed the nearest Si's coupling by about 20%, and a weaker one by over a factor of two. Each PAW file was tested on a few small radicals or free ions, against all-electron X2C in PySCF in the same functional, with the coupling's operator by our own code. Each isotope below has VASP's error in a for the worst test with s-like spin, and for the worst with pure p or d spin, whose a comes from polarisation alone, where there was such a test. Those errors are percentages of the all-electron HSE06 value, and a positive one lies on the side away from zero. With p or d spin, much of r²SCAN's and PBEsol's difference from HSE06 in a is this error in the core's treatment, so b and the atoms' spins compare the functionals more fairly. The field gradients weren't tested in that way. Quadrupole couplings of B, Zn, Ga, Ge and In may be somewhat off. Searching 61 defects again, with three times the random moves, found a lower state at 7 of their 183 stable charges (4%).", "definitions": "Couplings are for H = S·A·I, with the state's whole spin S, and include the sign of the isotope's magnetic moment. The isotropic part a is the contact term. The axial part b is half of the dipolar principal value of largest size, so an axial tensor has a + 2b along its axis and a − b across it. At g = 2, 28.0 MHz splits a line by 1 mT. Vzz is the electric field gradient's principal value of largest size, and η is |Vxx − Vyy|/|Vzz|. In the methods other than HSE06, b and Vzz are from the principal values whose axes lie nearest to HSE06's. An atom's spin is the net spin, in electrons, of all the space that is nearer to it than to any other atom, so a vacancy's is shared among its neighbours. The parts by angular momentum are those within its PAW sphere, which misses much of a diffuse orbital and can take in some of a neighbour's. Places are in Å from the defect's middle. They and the axes are in the Cartesian frame of the primitive cell below. A small v is a vacancy.", "notes": ["The quadrupole coupling of Al may be somewhat too small, through its PAW file.", "No a is given in r²SCAN for Ta. In the other methods it may be well off too, through the PAW file. ", "A small a of Zr is rough, and wasn't used in finding the point group. The couplings were calculated with VASP's fine grid doubled. "], "structure_in_HSE06": {"in_words": "One Ta lies on a 7-fold site of Hf, with 7 O at 1.92 to 2.28 Å. One Al lies 0.34 Å from a 7-fold site of Hf, with 6 O at 1.91 to 1.98 Å. Those two atoms are 3.68 Å apart.", "atoms_as_element_x_y_z_spin": ["Ta -1.43 -1.15 -0.13 0.00", "Al 1.43 1.15 0.13 -0.01", "O 1.70 2.17 1.72 0.00", "O -0.64 -0.05 -1.49 0.01", "O -2.32 -2.72 -0.80 0.00", "O 2.49 -0.11 1.17 0.00", "O 0.42 2.54 -0.79 0.79", "O 2.81 2.24 -0.75 0.14", "O -0.06 0.19 0.97 0.00", "O 2.09 -0.07 -1.28 0.00", "O -2.70 -0.18 1.11 0.00", "O -0.93 -2.11 1.62 0.00", "O 0.25 -2.19 -0.78 0.00", "O -3.09 -0.17 -1.33 0.00"]}, "spin_on_all_atoms_by_element": {"HSE06": {"Al": -0.01, "Hf": -0.01, "O": 1.03, "Ta": 0.0, "Zr": -0.01}, "DD-PBE0": {"Al": -0.01, "Hf": -0.01, "O": 1.03, "Ta": 0.0, "Zr": -0.01}, "r²SCAN": {"Al": -0.01, "Hf": -0.01, "O": 1.03, "Ta": 0.0, "Zr": -0.01}, "PBEsol": {"Al": -0.01, "Hf": -0.01, "O": 1.02, "Ta": 0.0, "Zr": -0.01}}, "isotopes": {"²⁷Al": {"I": "5/2", "γ/2π_MHz/T": 11.103, "Q_barn": 0.1466, "natural_abundance_percent": 100.0, "tests_on_radicals": {"with s-like spin": {"all_electron_a_in_HSE06_MHz": 640, "VASP's_error_percent": {"HSE06": -1, "r²SCAN": -5, "PBEsol": 0}}, "with pure p spin": {"all_electron_a_in_HSE06_MHz": -118, "VASP's_error_percent": {"HSE06": 4, "r²SCAN": 11, "PBEsol": -4}}, "VASP's_error_in_b_in_HSE06_percent": 0}}, "¹⁸¹Ta": {"I": "7/2", "γ/2π_MHz/T": 5.163, "Q_barn": 3.17, "natural_abundance_percent": 99.988, "tests_on_radicals": {"with pure d spin": {"all_electron_a_in_HSE06_MHz": -978, "VASP's_error_percent": {"HSE06": 28, "r²SCAN": 41, "PBEsol": 19}}}}, "¹⁷O": {"I": "5/2", "γ/2π_MHz/T": -5.774, "Q_barn": -0.0256, "natural_abundance_percent": 0.038, "tests_on_radicals": {"with s-like spin": {"all_electron_a_in_HSE06_MHz": -275, "VASP's_error_percent": {"HSE06": 3, "r²SCAN": 15, "PBEsol": 6}}, "with pure p spin": {"all_electron_a_in_HSE06_MHz": -58.8, "VASP's_error_percent": {"HSE06": 5, "r²SCAN": 69, "PBEsol": 19}}, "VASP's_error_in_b_in_HSE06_percent": 2}}, "¹⁷⁷Hf": {"I": "7/2", "γ/2π_MHz/T": 1.728, "Q_barn": 3.37, "natural_abundance_percent": 18.6, "tests_on_radicals": {"with pure d spin": "none", "with s-like spin": {"all_electron_a_in_HSE06_MHz": 511, "VASP's_error_percent": {"HSE06": 10, "r²SCAN": 10, "PBEsol": 12}}, "VASP's_error_in_b_in_HSE06_percent": -7}}, "⁹¹Zr": {"I": "5/2", "γ/2π_MHz/T": -3.975, "Q_barn": -0.176, "natural_abundance_percent": 11.22, "tests_on_radicals": {"with pure d spin": {"all_electron_a_in_HSE06_MHz": 241, "VASP's_error_percent": {"HSE06": 16, "r²SCAN": 58}}, "with s-like spin": {"all_electron_a_in_HSE06_MHz": -255, "VASP's_error_percent": {"HSE06": -12, "r²SCAN": -9, "PBEsol": -10}}, "VASP's_error_in_b_in_HSE06_percent": 0}}}, "about_the_shells": "No symmetry was imposed on the runs. The approximate point group has those of the crystal's operations that keep the nearby atoms within 0.07 Å (0.2 Å in a flexible network, if its bonds match), and the main spins and their couplings within 15%, in HSE06 or on a mesh if one was run. Spins and tensors are averaged over it, since the supercell and its k-point often have less symmetry than the defect. Where they split like nuclei by more than that, the group found is too low. A shell is the nuclei of one element that lie about as far from the defect's middle and whose principal values match within about 5% of the largest, by symmetry or by chance. Its values are their mean, and its place, neighbours and axis are those of one of them. Only the defect's own atoms, those with the most spin and the most strongly coupled are given, and none that lies nearly as close to the defect's image in the next cell. The values are for one frozen structure, whose spin can be gathered on fewer atoms than ESR finds. A real centre that hops or tunnels between like distortions shows their average, and one on another of the host's sites may differ.", "approximate_point_group": "C1", "shells": [{"nucleus": "²⁷Al", "count": 1, "role": "the defect's own", "place_Å": "1.43 1.15 0.13", "from_the_nearest_atom_with_the_most_spin_Å": 1.95, "neighbours": "6 O at 1.91 to 1.98 Å", "spin_on_each_atom": {"HSE06": -0.009, "DD-PBE0": -0.009, "r²SCAN": -0.009, "PBEsol": -0.007}, "spin_in_its_sphere_in_HSE06": {"s": -0.003, "p": -0.004, "d": -0.001}, "isotropic_a_MHz": {"HSE06": -26.5, "DD-PBE0": -26.0, "r²SCAN": -25.2, "PBEsol": -22.9}, "axial_b_MHz": {"HSE06": 0.94, "DD-PBE0": 0.91, "r²SCAN": 0.73, "PBEsol": 0.69}, "principal_values_in_HSE06_MHz": [-27.6, -27.2, -24.6], "axis_of_b_in_HSE06": "-0.53 0.77 -0.36", "quadrupole_coupling_eQVzz/h_MHz": {"HSE06": 3.31, "DD-PBE0": 3.29, "r²SCAN": 3.1, "PBEsol": 3.22}, "η_in_HSE06": 0.4}, {"nucleus": "¹⁸¹Ta", "count": 1, "role": "the defect's own", "place_Å": "-1.43 -1.15 -0.13", "from_the_nearest_atom_with_the_most_spin_Å": 4.18, "neighbours": "7 O at 1.92 to 2.28 Å", "spin_on_each_atom": {"HSE06": 0.0, "DD-PBE0": 0.0, "r²SCAN": 0.0, "PBEsol": 0.0}, "isotropic_a_MHz": {"HSE06": -0.09, "DD-PBE0": -0.02, "PBEsol": 0.01}, "axial_b_MHz": {"HSE06": 0.33, "DD-PBE0": 0.34, "r²SCAN": 0.41, "PBEsol": 0.49}, "principal_values_in_HSE06_MHz": [0.57, -0.52, -0.32], "axis_of_b_in_HSE06": "-0.22 -0.31 0.92"}, {"nucleus": "¹⁷O", "count": 1, "role": "the one with the most spin in HSE06", "place_Å": "0.42 2.54 -0.79", "neighbours": "1 Al at 1.95 Å, 1 Zr at 2.37 Å and 1 Hf at 2.47 Å", "spin_on_each_atom": {"HSE06": 0.794, "DD-PBE0": 0.768, "r²SCAN": 0.719, "PBEsol": 0.603}, "spin_in_its_sphere_in_HSE06": {"s": 0.012, "p": 0.648}, "isotropic_a_MHz": {"HSE06": -48.7, "DD-PBE0": -44.0, "r²SCAN": -90.5, "PBEsol": -26.7}, "core's_part_of_a_in_HSE06_MHz": 103, "axial_b_MHz": {"HSE06": -120, "DD-PBE0": -117, "r²SCAN": -110, "PBEsol": -90.1}, "principal_values_in_HSE06_MHz": [-289, 71.4, 71.0], "axis_of_b_in_HSE06": "0.90 0.40 0.18", "quadrupole_coupling_eQVzz/h_MHz": {"HSE06": -12.9, "DD-PBE0": -12.5, "r²SCAN": -11.4, "PBEsol": -8.88}, "η_in_HSE06": 0.3}, {"nucleus": "¹⁷O", "count": 1, "place_Å": "2.81 2.24 -0.75", "from_the_nearest_atom_with_the_most_spin_Å": 2.41, "neighbours": "1 Al at 1.96 Å, 1 Hf at 2.05 Å and 1 Zr at 2.19 Å", "spin_on_each_atom": {"HSE06": 0.143, "DD-PBE0": 0.158, "r²SCAN": 0.179, "PBEsol": 0.213}, "spin_in_its_sphere_in_HSE06": {"s": 0.005, "p": 0.126}, "isotropic_a_MHz": {"HSE06": -30.0, "DD-PBE0": -29.0, "r²SCAN": -38.1, "PBEsol": -22.6}, "core's_part_of_a_in_HSE06_MHz": 20.6, "axial_b_MHz": {"HSE06": -24.3, "DD-PBE0": -26.5, "r²SCAN": -29.4, "PBEsol": -33.1}, "principal_values_in_HSE06_MHz": [-78.6, -5.93, -5.37], "axis_of_b_in_HSE06": "0.94 -0.33 0.11", "quadrupole_coupling_eQVzz/h_MHz": {"HSE06": -1.66, "DD-PBE0": -1.82, "r²SCAN": -2.03, "PBEsol": -2.51}, "η_in_HSE06": 0.49}, {"nucleus": "¹⁷O", "count": 1, "place_Å": "-2.24 2.20 -0.83", "from_the_nearest_atom_with_the_most_spin_Å": 2.68, "neighbours": "2 Hf at 2.02 to 2.22 Å and 1 Zr at 2.15 Å", "spin_on_each_atom": {"HSE06": 0.053, "DD-PBE0": 0.057, "r²SCAN": 0.068, "PBEsol": 0.086}, "spin_in_its_sphere_in_HSE06": {"s": 0.002, "p": 0.048}, "isotropic_a_MHz": {"HSE06": -11.3, "DD-PBE0": -10.7, "r²SCAN": -14.5, "PBEsol": -8.08}, "core's_part_of_a_in_HSE06_MHz": 7.84, "axial_b_MHz": {"HSE06": -9.41, "DD-PBE0": -10.0, "r²SCAN": -11.6, "PBEsol": -13.6}, "principal_values_in_HSE06_MHz": [-30.1, -1.99, -1.78], "axis_of_b_in_HSE06": "0.99 -0.12 0.05", "quadrupole_coupling_eQVzz/h_MHz": {"HSE06": 1.78, "DD-PBE0": 1.74, "r²SCAN": 1.65, "PBEsol": 1.6}, "η_in_HSE06": 0.51}, {"nucleus": "¹⁷⁷Hf", "count": 1, "place_Å": "-1.49 3.90 -0.03", "from_the_nearest_atom_with_the_most_spin_Å": 2.47, "neighbours": "7 O at 2.02 to 2.47 Å", "spin_on_each_atom": {"HSE06": -0.006, "DD-PBE0": -0.006, "r²SCAN": -0.006, "PBEsol": -0.005}, "spin_in_its_sphere_in_HSE06": {"d": -0.006}, "isotropic_a_MHz": {"HSE06": -9.12, "DD-PBE0": -8.96, "r²SCAN": -9.47, "PBEsol": -8.41}, "axial_b_MHz": {"HSE06": 0.26, "DD-PBE0": 0.29, "r²SCAN": 0.3, "PBEsol": 0.38}, "principal_values_in_HSE06_MHz": [-9.52, -9.25, -8.6], "axis_of_b_in_HSE06": "0.70 0.19 -0.69"}, {"nucleus": "¹⁷⁷Hf", "count": 1, "place_Å": "3.81 3.90 -0.09", "from_the_nearest_atom_with_the_most_spin_Å": 3.72, "neighbours": "7 O at 2.05 to 2.27 Å", "spin_on_each_atom": {"HSE06": -0.001, "DD-PBE0": -0.001, "r²SCAN": -0.001, "PBEsol": -0.001}, "spin_in_its_sphere_in_HSE06": {"d": -0.001}, "isotropic_a_MHz": {"HSE06": -5.15, "DD-PBE0": -5.46, "r²SCAN": -6.96, "PBEsol": -7.48}, "axial_b_MHz": {"HSE06": 0.18, "DD-PBE0": 0.19, "r²SCAN": 0.18, "PBEsol": 0.17}, "principal_values_in_HSE06_MHz": [-5.36, -5.29, -4.79], "axis_of_b_in_HSE06": "-0.46 0.89 0.05"}, {"nucleus": "⁹¹Zr", "count": 1, "place_Å": "0.89 3.88 -2.69", "from_the_nearest_atom_with_the_most_spin_Å": 2.37, "neighbours": "7 O at 2.01 to 2.37 Å", "spin_on_each_atom": {"HSE06": -0.007, "DD-PBE0": -0.007, "r²SCAN": -0.007, "PBEsol": -0.006}, "spin_in_its_sphere_in_HSE06": {"s": -0.001, "d": -0.005}, "isotropic_a_MHz": {"HSE06": 3.87, "DD-PBE0": 4.04, "r²SCAN": 3.22, "PBEsol": 2.75}, "axial_b_MHz": {"HSE06": -0.47, "DD-PBE0": -0.5, "r²SCAN": -0.51, "PBEsol": -0.61}, "principal_values_in_HSE06_MHz": [4.52, 4.14, 2.93], "axis_of_b_in_HSE06": "-0.07 -0.56 0.83", "quadrupole_coupling_eQVzz/h_MHz": {"HSE06": -50.0, "DD-PBE0": -49.3, "r²SCAN": -47.3, "PBEsol": -44.8}, "η_in_HSE06": 0.49}], "agreement_between_methods": {"about": "Each is against HSE06. The overlap is 1 − Σ|s − s′|/Σ(|s| + |s′|) over all atoms, and is 1 where their spins are the same. The counts and the mean are over the shells above that have a principal value of 5 MHz or more in HSE06, and the mean is of the changes' sizes, in the principal value whose axis lies nearest to that of HSE06's largest. DD-PBE0 has nearly HSE06's share of exact exchange in this host, so their agreement is little test.", "DD-PBE0": {"overlap_of_the_atoms'_spins": 0.98, "shells_with_the_same_sign_of_a": "6 of 6", "same_strongest_shell": true, "mean_change_in_the_largest_principal_value_percent": 3}, "r²SCAN": {"overlap_of_the_atoms'_spins": 0.93, "shells_with_the_same_sign_of_a": "6 of 6", "same_strongest_shell": true, "mean_change_in_the_largest_principal_value_percent": 17}, "PBEsol": {"overlap_of_the_atoms'_spins": 0.82, "shells_with_the_same_sign_of_a": "6 of 6", "same_strongest_shell": true, "mean_change_in_the_largest_principal_value_percent": 20}}, "host_crystal": {"space_group": "Pc", "primitive_cell_Å": ["0.0000 5.0511 0.0000", "-0.0077 0.0000 5.0781", "5.2654 0.0000 -0.0080"], "supercell_matrix": [[-2, 1, -1], [1, -2, -1], [-1, -2, 1]], "nearest_image_Å": 12.5}, "run_times": ["a rough start in PBEsol or PBEsol+U, an HSE06 relaxation, and the couplings in HSE06 and then in the three other methods, in VASP (144 atoms): 12,604 s on 16 vCPUs (AMD EPYC)."]}